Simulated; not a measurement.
{"formula": "LaCu0.75Al0.25O3", "space_group": "R-3c", "property": "random alloy", "of": {"alloy": "LaCu1-xAlxO3", "x": 0.25}, "method": {"name": "r²SCAN on a special quasirandom cell of 80 atoms, at 0 K and without the entropy of mixing; the gap is HSE06's without spin–orbit coupling, from that cell's highest filled level to its lowest empty one", "program": "The DFT code, and icet 4.0 for the arrangement", "known_error": "In our tests on nine magnetic oxides of copper, HSE06's gap was always wider than the measured one, by 1.4 eV on average."}, "notes": ["The gap is that of one small arrangement, whose outermost levels may lie on a few atoms, so it can differ in a larger cell.", "In our tests two codes' mixing energies differed by up to 1.3 meV per atom, which here would be 0.03 eV in the interaction parameter.", "Without a U, r²SCAN's gap in a compound with moments on an open d shell can be several times too narrow, or missing.", "HSE06 can hold up the moments of an open d shell, and open a false gap in a compound that is really a metal, or make a real gap far too wide.", "r²SCAN can choose the wrong magnetic order for an end member, or give one to a crystal that really has none.", "The cell holds only 4 Al atoms, so it is a rough stand-in for a random alloy.", "The distances are means over each shared site's 6 nearest atoms.", "The formation energy is relative to double hcp La, fcc Cu, fcc Al and O₂ molecules."], "values": {"band_gap_eV": 1.83, "mixing_energy_meV_per_atom": 17.5, "interaction_parameter_eV_per_shared_site": 0.466, "formation_energy_eV_per_atom": -2.587, "net_spin_moment_μB_per_atom": 0.0, "mean_sizes_of_spin_moments_in_atomic_spheres_μB": {"Cu": 0.78}, "density_g_per_cm3": 7.05, "volume_Å3_per_atom": 11.37, "volume_above_vegards_law_percent": 0.3, "mean_nearest_neighbour_distances_Å": {"Cu–O": 1.95, "Al–O": 1.91}}, "structure": {"cell": {"a": 5.467, "c": 13.176}, "sites": [["La", "6a", 0, 0, 0.25], [{"Cu": 0.75, "Al": 0.25}, "6b", 0, 0, 0], ["O", "18e", 0.4501, 0, 0.25]], "relaxed_in": "r²SCAN", "starting_structure": "one between the relaxed LaCuO3 and LaAlO3, both begun in the structure of LaCuO3, which is a measured one from the Crystallography Open Database"}, "ground_state": {"method": "r²SCAN", "program": "dft", "energy_above_hull_meV_per_atom": 17}, "notes_on_the_results": {"notes": ["The cell's spins were started in the antiferromagnetic order that was found for LaCuO3. No other start was tried, so a lower state may exist, and a real alloy's spins may be disordered. The mixing energy is taken from each end member's own lowest state, which for LaAlO3 has no moments.", "The structure is the supercell's average, in LaCuO3's symmetry, and the atoms lie up to 0.06 Å from its sites. A learned potential took the relaxation's first steps, and DFT finished it."]}, "run_times": {"this_property": ["r²SCAN single point, 9 runs: from 8 s (10 atoms, 108 k-points, spin-polarised) to 42 s (20 atoms, 108 k-points, spin-polarised, light settings) on 4 vCPUs (AMD EPYC), summing to 2.2 min.", "r²SCAN single point, 3 runs (20 atoms, 108 k-points, spin-polarised, light settings): 10 to 15 s each on 16 vCPUs (AMD EPYC), summing to 36 s.", "r²SCAN relaxation, 4 runs (10 atoms): from 6 s (196 k-points, spin-polarised, 5 steps) to 10 s (7×7×7 k-mesh, spin-polarised, 5 steps) on 16 vCPUs (AMD EPYC), summing to 30 s.", "r²SCAN single point with band energies, 2 runs (10 atoms, 7×7×7 k-mesh, spin-polarised): 7 s (bands at 25 k-points) and 9 s (bands at 177 k-points) on 16 vCPUs (AMD EPYC).", "The learned potential PET-MAD, first guess at the structure, which DFT may not use (10 atoms): 9 s on 4 vCPUs (AMD EPYC).", "r²SCAN single point, 3 runs (10 atoms): from 4 s (108 k-points, spin-polarised) to 13 s (7×7×7 k-mesh) on 4 vCPUs (Intel Xeon), summing to 21 s.", "r²SCAN single point (80 atoms, 48 k-points, spin-polarised): 4.4 min on 16 vCPUs (Intel Xeon).", "r²SCAN relaxation, 2 runs (10 atoms): 17 s (4×4×4 k-mesh, 5 steps) and 21 s (108 k-points, 7 steps) on 4 vCPUs (Intel Xeon).", "r²SCAN relaxation (80 atoms, 3×3×3 k-mesh, spin-polarised, 5 steps): 8.1 min on 16 vCPUs (Intel Xeon).", "r²SCAN single point with band energies, 2 runs (10 atoms, 108 k-points): 10 s (bands at 8 k-points) and 17 s (bands at 66 k-points) on 4 vCPUs (Intel Xeon).", "r²SCAN single point with band energies, 2 runs (80 atoms, 48 k-points, spin-polarised): 6.0 min (bands at 7 k-points) and 7.6 min (bands at 119 k-points) on 16 vCPUs.", "The learned potential PET-OMat, relaxations of the shaken end members, with the choice of their supercell (80 atoms): 74 s on 4 vCPUs (AMD EPYC).", "icet and the learned potential PET-OMat, search for a special quasirandom structure, and its relaxation to start DFT from (80 atoms): 1.7 min on 4 vCPUs (AMD EPYC).", "HSE06 single point (80 atoms, 8 k-points, spin-polarised): 3.7 min on 32 vCPUs (Intel Xeon).", "Together these used 9.7 vCPU-hours.", "Its runs, timed or not, include those on its pure end members."]}}